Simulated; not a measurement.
{"formula": "V5Cr4Au", "space_group": "P4/mmm", "property": "plasma frequency and Fermi velocity", "method": {"name": "r²SCAN", "program": "The DFT code and BoltzTraP2 26.3.1", "known_error": "In our tests on 28 metals, its plasma frequencies missed the measured ones by 13% in the median and were mostly too high, most of all in the magnets Fe and FeSn, at 1.7 and 2.6 times the measured."}, "notes": ["BoltzTraP2 interpolated the bands from 952 irreducible k-points. The sums over the Fermi surface are at 300 K, without spin–orbit coupling. The plasma frequency is Drude's, unscreened. All electrons are taken to have one mean free path λ, which isn't calculated. Correlations that make electrons heavier are left out.", "These are the figures of the magnetic order that is given, and can change much with that order.", "The remaining notes are on the crystal's structure and ground state.", "r²SCAN puts the magnetic metals Cr, Fe and Co too low in energy beside many of their compounds, so one that has been made can seem unstable, most of all where that element is among its competing phases.", "r²SCAN can give a metal moments that are too large, or that the real one lacks, and can choose the wrong order."], "structure": {"cell": {"a": 2.995, "c": 14.965}, "sites": [["V", "1a", 0, 0, 0], ["V", "2g", 0, 0, 0.1941], ["V", "2g", 0, 0, 0.3821], ["Cr", "2h", 0.5, 0.5, 0.0974], ["Cr", "2h", 0.5, 0.5, 0.2928], ["Au", "1d", 0.5, 0.5, 0.5]], "relaxed_in": "r²SCAN", "starting_structure": "a calculated one from the Alexandria database"}, "values": {"plasma_frequency_eV": 3.68, "rms_fermi_velocity_1e5_m_per_s": 2.91, "resistivity_times_mean_free_path_1e-16_ohm_m2": 12.3, "lowest_plasma_frequency_eV": 3.03, "highest_plasma_frequency_eV": 3.96, "resistivity_times_mean_free_path_along_best_axis_1e-16_ohm_m2": 10.8, "resistivity_times_mean_free_path_along_worst_axis_1e-16_ohm_m2": 17.2, "spin_polarisation_of_current_percent": 20}, "ground_state": {"method": "r²SCAN", "program": "dft", "energy_above_hull_meV_per_atom": 67, "magnetic_order": "ferrimagnetic"}, "notes_on_the_results": {"notes": ["The plasma frequency is 3.96 eV in the ab plane and 3.03 along c, with a root mean square of 3.68.", "The resistivity times λ is 10.8 × 10⁻¹⁶ Ω m² in the ab plane and 17.2 along c, with a harmonic mean of 12.3.", "The mean plasma frequency is 2.84 eV for the majority spin and 2.33 eV for the minority spin, which add in squares. In these sums the two spins have 0.71 and 0.11 states per eV and atom, with root-mean-square velocities of 2.42 and 5.09 × 10⁵ m/s. With one relaxation time, the current's spin polarisation is 20%, in favour of the majority spin."]}, "run_times": {"this_property": ["r²SCAN single point with band energies, 8 runs (10 atoms, 676 k-points, spin-polarised): from 17 s (bands at 70 k-points) to 30 s (bands at 320 k-points) on 16 vCPUs (AMD EPYC), summing to 3.4 min.", "BoltzTraP2, band interpolation and Boltzmann transport, 4 runs (10 atoms, 20 bands): from 5 s (70 irreducible k-points) to 15 s (952 irreducible k-points) on 4 vCPUs (AMD EPYC), summing to 32 s.", "Together these used 56 vCPU-minutes."]}}